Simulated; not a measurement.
{"formula": "Pd6AuZn3", "space_group": "P2_1/m", "property": "electric field gradients and quadrupole couplings", "method": {"name": "r²SCAN", "program": "our DFT code", "known_error": "These runs use's own PAW data, which differ from the ground state's."}, "notes": ["The gradients are for atoms at rest. Vzz is the tensor's principal value of largest size. A coupling is the size of eQVzz/h, for the isotope's tabulated quadrupole moment Q (Stone, IAEA, INDC(NDS)-0833, 2021). A site's number counts its element's sites in the structure's order.", "Spin–orbit coupling is left out, which can move the gradients at and beside Au. In our tests it moved some heavy elements' by next to nothing, and Bi's in Bi₂Se₃ by over half."], "caution": "Some of these results are doubtful; see the notes after them.", "values": {"sites": {"Pd1": {"Vzz_1e21_V_per_m2": 3.04, "asymmetry": 0.89, "isotope": "105Pd", "quadrupole_coupling_size_MHz": 48.6, "highest_NQR_line_MHz": 13.1}, "Pd2": {"Vzz_1e21_V_per_m2": 0.56, "asymmetry": 0.54, "isotope": "105Pd", "quadrupole_coupling_size_MHz": 8.94, "highest_NQR_line_MHz": 2.55}, "Pd3": {"Vzz_1e21_V_per_m2": 0.68, "asymmetry": 0.79, "isotope": "105Pd", "quadrupole_coupling_size_MHz": 10.9, "highest_NQR_line_MHz": 2.99}, "Pd4": {"Vzz_1e21_V_per_m2": 3.69, "asymmetry": 0.51, "isotope": "105Pd", "quadrupole_coupling_size_MHz": 58.8, "highest_NQR_line_MHz": 16.9}, "Pd5": {"Vzz_1e21_V_per_m2": 1.71, "asymmetry": 0.05, "isotope": "105Pd", "quadrupole_coupling_size_MHz": 27.3, "highest_NQR_line_MHz": 8.19}, "Pd6": {"Vzz_1e21_V_per_m2": 2.17, "asymmetry": 0.81, "isotope": "105Pd", "quadrupole_coupling_size_MHz": 34.6, "highest_NQR_line_MHz": 9.45}, "Au": {"Vzz_1e21_V_per_m2": 2.12, "asymmetry": 0.62, "Vzz_axis": "at 51° to its shortest bond (to Pd)", "isotope": "197Au", "quadrupole_coupling_size_MHz": 28.0, "highest_NQR_line_MHz": 14.9}, "Zn1": {"Vzz_1e21_V_per_m2": 0.59, "asymmetry": 0.66, "isotope": "67Zn", "quadrupole_coupling_size_MHz": 1.74, "highest_NQR_line_MHz": 0.486}, "Zn2": {"Vzz_1e21_V_per_m2": 0.68, "asymmetry": 0.44, "isotope": "67Zn", "quadrupole_coupling_size_MHz": 2.01, "highest_NQR_line_MHz": 0.582}, "Zn3": {"Vzz_1e21_V_per_m2": 1.28, "asymmetry": 0.25, "isotope": "67Zn", "quadrupole_coupling_size_MHz": 3.76, "highest_NQR_line_MHz": 1.11}}}, "structure": {"cell": {"a": 7.98, "b": 4.135, "c": 8.952, "beta": 98.52}, "sites": [["Pd", "2e", 0.0395, 0.25, 0.4002], ["Pd", "2e", 0.225, 0.25, 0.9831], ["Pd", "2e", 0.3488, 0.25, 0.2908], ["Pd", "2e", 0.4334, 0.25, 0.5928], ["Pd", "2e", 0.6776, 0.25, 0.2218], ["Pd", "2e", 0.871, 0.25, 0.809], ["Au", "2e", 0.5503, 0.25, 0.9012], ["Zn", "2e", 0.1459, 0.25, 0.6894], ["Zn", "2e", 0.7437, 0.25, 0.5235], ["Zn", "2e", 0.9529, 0.25, 0.1047]], "relaxed_in": "r²SCAN", "starting_structure": "a calculated one from the Alexandria database"}, "ground_state": {"method": "r²SCAN", "program": "our DFT code", "energy_above_hull_meV_per_atom": 14, "magnetic_order": "none"}, "notes_on_the_results": {"notes": ["At Au, a coarser mesh of k-points changes the gradient by 8%.", "By Löwdin's projections in our DFT code, Au's d orbitals hold 9.75 electrons, and dxy + dx²−y² − (dxz + dyz)/2 − dz² is +0.01, with z along the axis of Vzz. These counts move charge from anions to cations, so they compare only between sites with like neighbours, and to about 0.03 electron. A positive imbalance makes Vzz more positive, but uneven p orbitals, which aren't counted, often outweigh it.", "The gradient at Pd1, Pd2, Pd3, Pd4, Pd5 and Pd6 is what is left of large parts that cancel. In our repeats of gradients over 0.3 × 10²¹ V/m² that passed our other checks, our DFT code's and VASP's sizes differed by over a quarter at 3 of 36 sites of Pd.", "The gradient at Au is less sure than the known error says. Those of linear gold(I) were 11 to 38% too small, and those of square-planar gold(III) up to 1.9 mm/s off, most of all where the measured one is near zero.", "At Pd1, Pd2, Pd3, Pd4, Pd5, Pd6, Zn1, Zn2 and Zn3, a coarser mesh of k-points may change the gradient by up to a quarter, or by 0.04 × 10²¹ V/m² where it is small.", "Where the asymmetry is near 1, Vzz's sign and axis say little."]}, "run_times": {"this_property": ["Our DFT code, r²SCAN single point with electric field gradients (20 atoms, 616 k-points): 1.8 min on 16 vCPUs (Intel Xeon).", "Our DFT code, r²SCAN single point with electric field gradients on a coarser k-mesh as a check (20 atoms, 294 k-points): 72 s on 4 vCPUs (Intel Xeon).", "Our DFT code, r²SCAN single point (20 atoms, 294 k-points): 51 s on 16 vCPUs (Intel Xeon).", "Together these used 47 vCPU-minutes."]}}